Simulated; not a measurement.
{"subject": "A step of wet etching: the Si–Cl bond of Si(SiH₃)₃–Cl, attacked in water by HF, with 4 further water molecules", "context": "The cluster is a free molecule that stands for one site of silicon after a halogen's etch, with no lattice to hold it. The etchant is met in dilute HF. Clusters and etchants are crossed systematically, so this needn't be a workable etch, and one step's rate isn't a film's etch rate.", "cluster_smiles": "[SiH3][Si:1]([SiH3])([SiH3])[Cl:2]", "etchant_smiles": "[FH:3]", "numbered_atoms": "1 is the centre, 2 leaves it, and 3 or an atom like it attacks. Protons on N, O, S and halogens are free to move, so the names are of the starting forms.", "total_charge": 0, "method": {"search": "A learned potential (OrbMol-v2), with a correction for the solvent that we fitted to DFT, searched at random for the complexes, intermediates and saddles, with protons passing directly or by way of the other molecules. It kept only paths on which the named etchant breaks the named bond, though a water may bind the centre too, and which leave the cluster's other bonds whole. So an attack by another of the molecules, on another bond or on a capping group may be faster. Most of that search ran on a quicker network that we taught to copy the potential, which then refined the lowest. All structures are closed shells, so no path by way of radicals, or of the solid's own electrons and holes, was searched.", "structures_and_vibrations": "B3LYP-D4 in PySCF, in a C-PCM continuum of water with SMD's radii (but at least 2 Å for metals), then converged the lowest candidates, followed each saddle downhill to both its ends by relaxations in short steps, and gave the vibrations, by differences of its forces. Its basis is def2-SVP on H to F, and def2-TZVP on heavier atoms without the main groups' f functions, with diffuse functions on N, chalcogens and halogens. Every structure, vibration and energy here is from DFT or beyond. ", "energies": "Final energies are single points by PySCF, in the def2-TZVPD basis with density fitting, in SMD's continuum of water at 25 °C, with SMD18's radii for Br and I and at least 2 Å for each metal. Elements past Kr have def2's scalar-relativistic core potentials, and there is no other relativity, no spin–orbit coupling and no counterpoise correction. The second continuum is C-PCM, with 1.2 times the van der Waals radii (1.32 Å for H, and at least 2.4 Å for metals) and no surface tensions. The values in a vacuum are on the same structures. There most ions with two or more negative charges don't bind their last electrons, which only the basis holds in. CCSD(T) is a composite estimate of its basis limit in a vacuum, with ωB97M-V's solvation energy added: Hartree–Fock in quadruple zeta, MP2's correlation extrapolated from triple and quadruple zeta (both by PySCF), and Psi4's DLPNO-CCSD(T) less its local MP2 in triple zeta, with its normal cut-offs, but for a tight one on pairs and looser ones on triples. The bases are jun-cc-pV(n+d)Z for H, B to F and Al to Cl, cc-pwCVnZ for the d block, and aug-cc-pwCVnZ less its highest diffuse shell for the heavier p block, with core potentials from Cu on. The d block's outer cores and the heavier p block's d shells are correlated, and other cores are frozen. On 14 small reactions of ours, the local approximation was 0.014 eV (0.6% of their mean size) from canonical CCSD(T) on average, and at most 0.04 eV (3%), and bound every complex a little too weakly.", "charges_and_bond_orders": "Charges, Wiberg's bond orders (both in intrinsic atomic orbitals) and frontier levels are ωB97M-V's in SMD. Atoms are numbered by their lines in that point's own structure, and angles are in degrees.", "free_energies": "A free energy adds to each method's energy the zero-point and thermal terms of a rigid rotor and harmonic oscillator, with Grimme's free-rotor entropy for soft modes, at 1 mol/L. Each state is the lowest arrangement that was found for it, with no symmetry number or entropy of conformers, so values are for one bond. Changes of conformer and of hydrogen bonds, the moves of protons away from an intermediate's centre or within the reactants' and products' complexes, and a metal's uptake of water are all taken to be fast.", "barriers_and_rates": "The barrier is the largest rise in free energy along the path, from the separate reactants, their complex, or any intermediate that is reached before that rise's top. B3LYP-D4, with estimated thermal terms, judges which minima off the path are so reached. But where such a minimum seemed deep enough to raise the barrier, and its way in lay within about 30 kJ/mol of that top, ωB97M-V at 25 °C settles it for all methods. Every method's barrier is along the path that is lowest by ωB97M-V, which needn't be its own lowest. Rates are Eyring's, with no tunnelling or recrossing. The continuum is that of pure water at 25 °C at every temperature, which is a rough stand-in for a hot or concentrated bath, and its own entropy is counted in the energy. Bringing molecules together costs a gas's entropy here, so a barrier from the separate reactants probably grows too fast with temperature, by roughly 15 kJ/mol in 100 K, and these rates give no reliable activation energy."}, "known_errors": "These calculations missed their check against measurements, in every method. On 31 measured rates of molecules in water, ωB97M-V's barriers are 13 kJ/mol (17%) off on average, which is over a hundredfold in rate. It orders 49 of 53 clearly different pairs of molecules' rates rightly, but its differences are about as far off as the measured ones are large. Against 19 etch rates of Si, Ge and their compounds, each taken as one site's barrier, it's 27 kJ/mol (30%) off, and orders only 16 of 21 clear pairs rightly, so it doesn't predict selectivities. Its 22 activation energies are 30 kJ/mol (51%) too low on average. No molecule tested an oxidation, fluoride's attack on Si, or any bond of Si or Ge but Si–O, and nothing tested HfO₂, ZrO₂, a low-k film or any III–V compound but AlN. In our own tests, three new searches in place of the one, with an earlier and less thorough way of following them up, moved 102 barriers by 4 kJ/mol (6%) on average, 13 of them by over 10, and by at most 26. Converging and vibrating the structures again in a triple-zeta basis on every atom moved 21 smaller cases' barriers by 1.2 kJ/mol (1.4%) on average, and by at most 4. The forces leave out the grid's response. Adding it, on a finer grid, moved 34 structures' free energies by 0.3 kJ/mol on average (0.4% of a typical barrier), and by at most 3.", "separate_reactants": {"about": "The zero of every level is the cluster alone at 1 mol/L, and the etchant together with its waters at 1 mol/L, each in the continuum.", "cluster": {"centre": "Si2", "centre's_charge": 0.22, "centre's_neighbours": [{"atoms": "Si2–Cl5", "group": "Cl, which leaves", "length_ang": 2.128, "bond_order": 0.82, "charge": -0.38, "hydrogen_bonds_accepted": 0}, {"atoms": "Si2–Si1", "group": "SiH₃", "length_ang": 2.348, "bond_order": 0.97, "charge": 0.42, "angle_from_the_leaving_atom": 107}, {"atoms": "Si2–Si3", "group": "SiH₃", "length_ang": 2.348, "bond_order": 0.97, "charge": 0.41, "angle_from_the_leaving_atom": 106}, {"atoms": "Si2–Si4", "group": "SiH₃", "length_ang": 2.348, "bond_order": 0.97, "charge": 0.42, "angle_from_the_leaving_atom": 107}], "highest_filled_eV": -9.617, "lowest_empty_eV": 0.582}, "etchant_with_its_waters": {"molecules": "HF + 4 H₂O", "highest_filled_eV": -11.544, "imaginary_modes_counted_as_real_per_cm": ["13i"]}}, "mechanism": "associative: the centre takes a new group, and the bond breaks afterwards", "lowest_path_found": [{"point": "the reactants' complex", "molecules": "Si₄H₉Cl + HF + 4 H₂O", "free_energy_at_25_C_kJ_per_mol": {"ωB97M-V": 25.7, "PBE0-D3(BJ)": 29.7, "r²SCAN-D4": 25.0, "LC-ωPBE-D3(BJ)": 27.7, "ωB97M-V in C-PCM": 35.2}, "energy_without_thermal_terms_by_ωB97M-V_kJ_per_mol": -30.1, "centre": "Si2", "centre's_charge": 0.24, "centre's_neighbours": [{"atoms": "Si2–Cl5", "group": "Cl, which leaves", "length_ang": 2.154, "bond_order": 0.78, "charge": -0.41, "hydrogen_bonds_accepted": 0}, {"atoms": "Si2–Si1", "group": "SiH₃", "length_ang": 2.347, "bond_order": 0.97, "charge": 0.42, "angle_from_the_leaving_atom": 102}, {"atoms": "Si2–Si3", "group": "SiH₃", "length_ang": 2.351, "bond_order": 0.97, "charge": 0.42, "angle_from_the_leaving_atom": 105}, {"atoms": "Si2–Si4", "group": "SiH₃", "length_ang": 2.35, "bond_order": 0.97, "charge": 0.43, "angle_from_the_leaving_atom": 105}]}, {"point": "saddle 1", "what": "Between the two ends of its descents, Si2–F6 forms and H21 moves from F6 to O7.", "unstable_mode_per_cm": "151i", "that_mode_mostly_changes": ["Si2–F6", "F6–H21", "O7–H21"], "free_energy_at_25_C_kJ_per_mol": {"ωB97M-V": 30.4, "PBE0-D3(BJ)": 37.4, "r²SCAN-D4": 31.9, "LC-ωPBE-D3(BJ)": 34.5, "ωB97M-V in C-PCM": 40.5}, "energy_without_thermal_terms_by_ωB97M-V_kJ_per_mol": -26.8, "centre": "Si2", "centre's_charge": 0.27, "centre's_neighbours": [{"atoms": "Si2–Cl5", "group": "Cl, which leaves", "length_ang": 2.214, "bond_order": 0.68, "charge": -0.47, "hydrogen_bonds_accepted": 0}, {"atoms": "Si2–Si1", "group": "SiH₃", "length_ang": 2.342, "bond_order": 0.97, "charge": 0.44, "angle_from_the_leaving_atom": 103}, {"atoms": "Si2–Si3", "group": "SiH₃", "length_ang": 2.344, "bond_order": 0.98, "charge": 0.42, "angle_from_the_leaving_atom": 96}, {"atoms": "Si2–Si4", "group": "SiH₃", "length_ang": 2.343, "bond_order": 0.98, "charge": 0.42, "angle_from_the_leaving_atom": 96}, {"atoms": "Si2–F6", "group": "F", "length_ang": 2.421, "bond_order": 0.12, "charge": -0.62, "hydrogen_bonds_accepted": 1, "angle_from_the_leaving_atom": 177}], "other_changing_bonds": [{"atoms": "F6–H21", "length_ang": 1.167, "bond_order": 0.38}, {"atoms": "O7–H21", "length_ang": 1.179, "bond_order": 0.45}]}, {"point": "intermediate 1", "what": "an adduct", "molecules": "Si₄H₉ClF⁻ + H₃O⁺ + 3 H₂O", "free_energy_at_25_C_kJ_per_mol": {"ωB97M-V": 6.8, "PBE0-D3(BJ)": 16.7, "r²SCAN-D4": 11.2, "LC-ωPBE-D3(BJ)": 16.0, "ωB97M-V in C-PCM": 17.5}, "energy_without_thermal_terms_by_ωB97M-V_kJ_per_mol": -58.4, "centre": "Si2", "centre's_charge": 0.43, "centre's_neighbours": [{"atoms": "Si2–Cl5", "group": "Cl, which leaves", "length_ang": 2.641, "bond_order": 0.29, "charge": -0.68, "hydrogen_bonds_accepted": 0}, {"atoms": "Si2–Si1", "group": "SiH₃", "length_ang": 2.339, "bond_order": 0.97, "charge": 0.4, "angle_from_the_leaving_atom": 81}, {"atoms": "Si2–Si3", "group": "SiH₃", "length_ang": 2.338, "bond_order": 0.97, "charge": 0.41, "angle_from_the_leaving_atom": 81}, {"atoms": "Si2–Si4", "group": "SiH₃", "length_ang": 2.34, "bond_order": 0.97, "charge": 0.4, "angle_from_the_leaving_atom": 81}, {"atoms": "Si2–F6", "group": "F", "length_ang": 1.764, "bond_order": 0.42, "charge": -0.6, "hydrogen_bonds_accepted": 2, "angle_from_the_leaving_atom": 180}]}, {"point": "saddle 2", "what": "Between the two ends of its descents, Si2–Cl5 breaks.", "unstable_mode_per_cm": "53i", "that_mode_mostly_changes": ["Si2–Cl5"], "free_energy_at_25_C_kJ_per_mol": {"ωB97M-V": 34.2, "PBE0-D3(BJ)": 46.8, "r²SCAN-D4": 38.3, "LC-ωPBE-D3(BJ)": 46.6, "ωB97M-V in C-PCM": 47.1}, "energy_without_thermal_terms_by_ωB97M-V_kJ_per_mol": -42.0, "centre": "Si2", "centre's_charge": 0.46, "centre's_neighbours": [{"atoms": "Si2–Cl5", "group": "Cl, which leaves", "length_ang": 2.885, "bond_order": 0.18, "charge": -0.73, "hydrogen_bonds_accepted": 1}, {"atoms": "Si2–Si1", "group": "SiH₃", "length_ang": 2.342, "bond_order": 0.97, "charge": 0.4, "angle_from_the_leaving_atom": 74}, {"atoms": "Si2–Si3", "group": "SiH₃", "length_ang": 2.344, "bond_order": 0.97, "charge": 0.39, "angle_from_the_leaving_atom": 74}, {"atoms": "Si2–Si4", "group": "SiH₃", "length_ang": 2.36, "bond_order": 0.97, "charge": 0.39, "angle_from_the_leaving_atom": 94}, {"atoms": "Si2–F6", "group": "F", "length_ang": 1.721, "bond_order": 0.48, "charge": -0.6, "hydrogen_bonds_accepted": 1, "angle_from_the_leaving_atom": 162}]}, {"point": "the products' complex", "molecules": "Si₄H₉F + Cl⁻ + H₃O⁺ + 3 H₂O", "free_energy_at_25_C_kJ_per_mol": {"ωB97M-V": -11.9, "PBE0-D3(BJ)": -3.4, "r²SCAN-D4": -8.8, "LC-ωPBE-D3(BJ)": -4.4, "ωB97M-V in C-PCM": -0.2}, "energy_without_thermal_terms_by_ωB97M-V_kJ_per_mol": -76.7, "centre": "Si2", "centre's_charge": 0.52, "centre's_neighbours": [{"atoms": "Si2–Cl5", "group": "Cl, which leaves", "length_ang": 3.009, "bond_order": 0.13, "charge": -0.66, "hydrogen_bonds_accepted": 2}, {"atoms": "Si2–Si1", "group": "SiH₃", "length_ang": 2.35, "bond_order": 0.97, "charge": 0.39}, {"atoms": "Si2–Si3", "group": "SiH₃", "length_ang": 2.349, "bond_order": 0.97, "charge": 0.38}, {"atoms": "Si2–Si4", "group": "SiH₃", "length_ang": 2.35, "bond_order": 0.97, "charge": 0.39}, {"atoms": "Si2–F6", "group": "F", "length_ang": 1.68, "bond_order": 0.53, "charge": -0.62, "hydrogen_bonds_accepted": 0}]}], "barrier": {"at_25_C_kJ_per_mol": {"ωB97M-V": 34.2, "PBE0-D3(BJ)": 46.8, "r²SCAN-D4": 38.3, "LC-ωPBE-D3(BJ)": 46.6, "ωB97M-V in C-PCM": 47.1}, "range_over_the_methods_kJ_per_mol": 12.9, "that_range_as_percent_of_ωB97M-V's_barrier": 38, "by_ωB97M-V_it_runs": "from the separate reactants to saddle 2", "its_parts_by_ωB97M-V_kJ_per_mol": {"energy_in_a_vacuum": 1.3, "the_continuum": -43.2, "zero_point_energy": 15.8, "thermal_enthalpy": -2.9, "minus_T_times_entropy": 63.3}, "the_same_rise_by_the_structures'_B3LYP-D4_kJ_per_mol": 55.8}, "rates": [{"celsius": 25, "barrier_by_ωB97M-V_kJ_per_mol": 34.2, "log10_of_the_rate_per_second_with_1_mol_per_L_of_etchant": {"ωB97M-V": 6.8, "PBE0-D3(BJ)": 4.6, "r²SCAN-D4": 6.1, "LC-ωPBE-D3(BJ)": 4.6, "ωB97M-V in C-PCM": 4.5}, "log10_of_the_dilute_rate_constant_from_the_separate_reactants_by_ωB97M-V_L_per_mol_s": 6.8}, {"celsius": 80, "barrier_by_ωB97M-V_kJ_per_mol": 45.7, "log10_of_the_rate_per_second_with_1_mol_per_L_of_etchant": {"ωB97M-V": 6.1, "PBE0-D3(BJ)": 4.2, "r²SCAN-D4": 5.5, "LC-ωPBE-D3(BJ)": 4.3, "ωB97M-V in C-PCM": 4.2}}], "another_path": {"mechanism": "direct: no adduct of the new group was found to lie on the path", "points": ["the reactants' complex", {"point": "saddle 3", "what": "Between the two ends of its descents, Si2–F6 forms, Si2–Cl5 breaks, H20 moves from F6 to O8 and H23 moves from O8 to O10.", "unstable_mode_per_cm": "164i", "that_mode_mostly_changes": ["Si2–F6", "F6–H20", "O8–H20"], "free_energy_at_25_C_kJ_per_mol": {"ωB97M-V": 36.6, "PBE0-D3(BJ)": 43.8, "r²SCAN-D4": 38.4, "LC-ωPBE-D3(BJ)": 39.5, "ωB97M-V in C-PCM": 45.6}, "energy_without_thermal_terms_by_ωB97M-V_kJ_per_mol": -21.6, "centre": "Si2", "centre's_charge": 0.26, "centre's_neighbours": [{"atoms": "Si2–Cl5", "group": "Cl, which leaves", "length_ang": 2.238, "bond_order": 0.65, "charge": -0.46, "hydrogen_bonds_accepted": 1}, {"atoms": "Si2–Si1", "group": "SiH₃", "length_ang": 2.343, "bond_order": 0.98, "charge": 0.42, "angle_from_the_leaving_atom": 96}, {"atoms": "Si2–Si3", "group": "SiH₃", "length_ang": 2.344, "bond_order": 0.97, "charge": 0.43, "angle_from_the_leaving_atom": 100}, {"atoms": "Si2–Si4", "group": "SiH₃", "length_ang": 2.343, "bond_order": 0.97, "charge": 0.44, "angle_from_the_leaving_atom": 101}, {"atoms": "Si2–F6", "group": "F", "length_ang": 2.345, "bond_order": 0.13, "charge": -0.6, "hydrogen_bonds_accepted": 1, "angle_from_the_leaving_atom": 176}], "other_changing_bonds": [{"atoms": "F6–H20", "length_ang": 1.178, "bond_order": 0.37}, {"atoms": "O8–H20", "length_ang": 1.169, "bond_order": 0.46}, {"atoms": "O8–H23", "length_ang": 1.024, "bond_order": 0.66}, {"atoms": "O10–H23", "length_ang": 1.547, "bond_order": 0.18}]}, "the products' complex"], "barrier_at_25_C_kJ_per_mol": {"ωB97M-V": 36.6, "PBE0-D3(BJ)": 43.8, "r²SCAN-D4": 38.4, "LC-ωPBE-D3(BJ)": 39.5, "ωB97M-V in C-PCM": 45.6}}, "net_reaction": {"about": "That bond's reaction with the neutral reagent, between separate molecules in the continuum with no explicit water, each at 1 mol/L but for water, which is pure. Against eight measured equilibria, ωB97M-V's net reactions are 28 kJ/mol (109%) too favourable for the four in which HF replaces a borate's OH, and 6 (47%) off on average for the rest. Against the NBS tables (Wagman et al., J. Phys. Chem. Ref. Data 11, Suppl. 2, 1982), ωB97M-V in SMD hydrates a lone HF 14 kJ/mol (43%) too weakly, and a water 4 kJ/mol (16%) too strongly, which by itself makes the side with HF too high.", "smiles": "F + [SiH3][Si]([SiH3])([SiH3])Cl >> Cl + F[Si]([SiH3])([SiH3])[SiH3]", "free_energy_at_25_C_kJ_per_mol": {"ωB97M-V": -9.4, "PBE0-D3(BJ)": -1.6, "r²SCAN-D4": -11.5, "LC-ωPBE-D3(BJ)": -6.6, "CCSD(T)": -6.7, "ωB97M-V in C-PCM": -12.8}, "energy_without_thermal_terms_by_ωB97M-V_kJ_per_mol": -3.2}, "starts_in_the_search": 10044, "series": ["Si–Cl, with H or SiH₃ on the centre, in which what changes is the number of SiH₃ groups on the centre", "Si(SiH₃)₃–Cl with each etchant"], "structures_ang": {"the separate cluster": ["Si 0.657 1.879 1.065", "Si -0.379 0.236 -0.254", "Si 1.070 -0.647 -1.876", "Si -1.388 -1.443 1.040", "Cl -1.948 1.209 -1.313", "H -0.328 2.460 2.014", "H 1.196 2.957 0.197", "H 1.770 1.257 1.828", "H 1.616 0.451 -2.715", "H 2.188 -1.349 -1.195", "H 0.336 -1.608 -2.739", "H -2.103 -2.399 0.157", "H -0.334 -2.166 1.799", "H -2.352 -0.836 1.992"], "the reactants' complex": ["Si 2.813 -1.898 -0.567", "Si 0.540 -2.325 -0.167", "Si -0.915 -1.006 -1.459", "Si -0.014 -2.482 2.111", "Cl 0.314 -4.322 -0.940", "F 0.506 0.245 0.992", "O -2.614 2.556 -0.453", "O -0.213 3.360 -1.416", "O -1.872 1.245 1.828", "O 1.604 1.994 -0.137", "H 3.088 -2.052 -2.020", "H 3.207 -0.531 -0.145", "H 3.635 -2.890 0.175", "H -1.334 -1.780 -2.658", "H -2.129 -0.653 -0.682", "H -0.246 0.236 -1.915", "H 1.070 -1.926 2.960", "H -1.280 -1.762 2.398", "H -0.198 -3.914 2.470", "H -1.013 0.842 1.572", "H -3.011 1.909 -1.056", "H -1.108 3.088 -1.078", "H -0.152 4.313 -1.249", "H 0.919 2.539 -0.648", "H -2.404 2.044 0.369", "H -2.438 0.492 2.057", "H 2.215 1.626 -0.797", "H 1.029 1.052 0.455"], "saddle 1": ["Si -0.843 -0.297 -3.790", "Si -0.400 -1.317 -1.729", "Si 1.615 -0.754 -0.671", "Si -2.238 -1.950 -0.421", "Cl 0.197 -3.365 -2.322", "F -1.083 0.942 -1.190", "O -1.033 1.531 1.081", "O -0.457 -0.503 2.662", "O 1.260 2.863 1.591", "O 1.966 0.644 3.166", "H -2.258 0.152 -3.858", "H 0.042 0.881 -3.989", "H -0.606 -1.245 -4.911", "H 1.819 -1.648 0.500", "H 1.692 0.655 -0.220", "H 2.721 -1.003 -1.635", "H -3.136 -2.799 -1.249", "H -3.021 -0.811 0.118", "H -1.750 -2.772 0.720", "H 1.805 2.986 0.797", "H -1.057 1.236 -0.061", "H 0.464 -0.207 2.879", "H -0.359 -1.383 2.268", "H 2.716 0.185 2.756", "H -0.228 2.093 1.241", "H 1.222 3.736 2.015", "H 1.831 1.449 2.617", "H -0.883 0.703 1.636"], "intermediate 1": ["Si 2.535 -0.973 -2.198", "Si 1.472 0.598 -0.829", "Si 1.616 2.857 -1.415", "Si 1.276 0.082 1.446", "Cl 3.968 1.044 -0.088", "F -0.194 0.298 -1.323", "O -2.408 1.327 -0.002", "O -3.091 -1.053 0.681", "O -2.445 -1.591 3.122", "O -1.427 -2.159 -0.933", "H 3.485 -0.318 -3.134", "H 3.277 -1.974 -1.388", "H 1.542 -1.722 -3.025", "H 0.328 3.345 -1.991", "H 2.671 3.082 -2.438", "H 1.915 3.700 -0.229", "H 1.616 1.253 2.295", "H 2.162 -1.051 1.819", "H -0.120 -0.318 1.790", "H -1.602 1.108 -0.514", "H -2.098 1.878 0.734", "H -2.871 -0.069 0.486", "H -2.844 -1.248 1.653", "H -2.447 -1.582 0.080", "H -3.042 -1.191 3.775", "H -1.573 -1.201 3.304", "H -0.794 -2.760 -0.508", "H -0.906 -1.364 -1.171"], "saddle 2": ["Si 1.071 -0.036 -2.110", "Si 0.050 -1.405 -0.506", "Si -1.738 -1.193 0.995", "Si -0.210 -3.534 -1.490", "Cl -2.099 -0.215 -2.020", "F 1.356 -1.620 0.592", "O -0.433 1.761 2.592", "O -1.022 2.344 -0.074", "O 1.778 0.740 1.940", "O 1.733 2.615 0.260", "H 2.547 -0.087 -1.876", "H 0.683 1.390 -2.138", "H 0.827 -0.636 -3.446", "H -1.259 -1.625 2.344", "H -2.343 0.146 1.154", "H -2.790 -2.158 0.583", "H 0.758 -3.746 -2.602", "H -1.583 -3.719 -2.026", "H 0.036 -4.591 -0.469", "H 1.902 1.441 1.179", "H -0.803 1.969 1.700", "H -1.384 1.650 -0.667", "H -1.538 3.141 -0.273", "H 0.783 2.590 -0.008", "H -1.131 1.296 3.078", "H 0.847 1.017 2.314", "H 2.253 2.622 -0.558", "H 1.704 -0.155 1.533"], "the products' complex": ["Si -0.606 -3.212 0.445", "Si -0.933 -1.397 1.901", "Si 0.570 0.381 1.584", "Si -3.170 -0.738 2.183", "Cl -1.743 -0.322 -0.790", "F -0.505 -2.013 3.405", "O 3.401 2.245 -0.825", "O -0.778 2.608 -1.366", "O 1.421 1.827 -2.437", "O 0.813 -0.659 -2.551", "H -1.864 -3.622 -0.231", "H 0.422 -2.913 -0.584", "H -0.119 -4.383 1.232", "H -0.130 1.685 1.454", "H 1.433 0.177 0.393", "H 1.468 0.475 2.772", "H -3.352 0.718 1.952", "H -4.089 -1.489 1.290", "H -3.586 -1.021 3.588", "H 0.574 2.210 -1.994", "H 4.267 2.195 -1.262", "H 3.427 1.558 -0.138", "H -0.641 3.065 -0.521", "H -1.169 1.734 -1.120", "H 2.207 1.980 -1.806", "H 1.255 0.812 -2.499", "H 1.433 -1.240 -2.081", "H -0.004 -0.660 -1.994"], "saddle 3": ["Si 0.109 -1.468 1.544", "Si 1.302 0.388 0.754", "Si 0.496 1.730 -0.990", "Si 3.633 0.207 0.914", "Cl 0.865 1.713 2.504", "F 1.874 -0.908 -1.114", "O -3.040 0.648 -0.461", "O 0.232 -1.994 -2.391", "O -2.390 1.712 1.988", "O -2.131 -1.705 -1.422", "H 0.202 -2.649 0.650", "H 0.682 -1.832 2.869", "H -1.320 -1.119 1.742", "H -0.285 0.949 -1.978", "H 1.661 2.336 -1.688", "H -0.358 2.830 -0.471", "H 4.030 -1.221 1.023", "H 4.146 0.922 2.113", "H 4.282 0.791 -0.288", "H 1.046 -1.443 -1.760", "H -2.407 -0.836 -1.026", "H -2.920 1.361 -1.106", "H -0.699 -1.847 -1.990", "H 0.216 -1.616 -3.286", "H -2.761 1.033 0.405", "H -2.696 2.631 2.041", "H -2.335 -2.376 -0.752", "H -1.433 1.763 2.173"]}, "run_times": ["search by a learned potential (OrbMol-v2) plus a model of solvation (28 atoms): 701 s on 32 vCPUs (AMD EPYC).", "convergence of saddles, with the descents to their ends, by B3LYP-D4 in C-PCM water, in PySCF, 3 runs (28 atoms): 660 to 1,290 s each on 8 vCPUs (AMD EPYC).", "relaxation of the lowest candidates by B3LYP-D4 in C-PCM water, in PySCF, 4 runs (28 atoms): 86 to 793 s each on 8 vCPUs (AMD EPYC).", "vibrations by B3LYP-D4 in C-PCM water, in PySCF, 6 runs (28 atoms): 450 to 736 s each on 32 vCPUs (AMD EPYC, Intel Xeon).", "def2-TZVPD single points in PySCF, in four functionals in SMD water, and in ωB97M-V also in C-PCM and a vacuum, 11 runs (2 to 28 atoms): 9 to 1,152 s each on 4 vCPUs (AMD EPYC, Intel Xeon).", "search by a learned potential (OrbMol-v2) plus a model of solvation, 3 runs (14 atoms): 19 to 386 s each on 16 vCPUs (AMD EPYC).", "relaxation of the lowest candidates by B3LYP-D4 in C-PCM water, in PySCF, 5 runs (2 to 14 atoms): 12 to 144 s each on 4 vCPUs (AMD EPYC).", "vibrations by B3LYP-D4 in C-PCM water, in PySCF, 2 runs (14 atoms): 146 to 177 s each on 16 vCPUs (AMD EPYC).", "vibrations by B3LYP-D4 in C-PCM water, in PySCF, 3 runs (2 to 14 atoms): 7 to 233 s each on 4 vCPUs (AMD EPYC).", "search by a learned potential (OrbMol-v2) plus a model of solvation, 2 runs (2 atoms): 9 to 11 s each on 4 vCPUs (AMD EPYC)."]}